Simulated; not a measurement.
{"subject": "4H-SiC with Al on 1.56% of the Si sites (7.6×10²⁰ cm⁻³)", "series": ["Dopants on 1.56% of the Si sites of 4H-SiC (7.6×10²⁰ cm⁻³)", "Al on Si in 4H-SiC"], "host": {"name": "4H-SiC", "space_group": "P6_3mc", "conventional_vectors_ang": {"a": [1.539, -2.665, 0.0], "b": [-3.078, 0.0, 0.0], "c": [0.0, 0.0, -10.077]}, "about": "Its lattice was relaxed beforehand in our DFT code, with r²SCAN.", "conduction_edge_at": "M", "valence_edge_at": "Γ"}, "cell": {"about": "One neutral dopant in a periodic cell with the undoped lattice, so the dopants form an ordered array, all of them substitutional, with no pairs, clusters or compensating defects. It doesn't show whether so much can be dissolved, or how much of it would be active in a real sample. In particular, one neutral dopant can't form a negative DX centre by taking another's electron.", "formula": "Si63C64Al", "nearest_dopants_apart_ang": 10.1, "vectors_ang": [[0.0, 0.0, 10.077], [12.311, 0.0, 0.0], [-6.156, 10.662, 0.0]]}, "structure": {"method": "r²SCAN in VASP 6.6.1 (our patched build), on a k-mesh of 3×3×3, through Γ, with our own optimiser. PBEsol first relaxed 12 starts with no symmetry in a cell of 72 atoms: the dopant on each of the 2 distinct sites, and on the best one or two, with its neighbours moved out or in, with a bond broken in either of two ways, and shaken. r²SCAN then relaxed the lowest few there, each with the symmetry that it nearly had, and the best once more with no symmetry and a bond stretched. The lowest, and up to three others that might be lower at this concentration, were then relaxed in this cell. A form with less symmetry is taken only if it's lower by about 0.03 eV. In r²SCAN, a dopant whose valence differs from the replaced atom's began with a moment, and unless one is given lost it, or was lower without it. A hybrid's own relaxation, which wasn't run, might trap a carrier that this leaves free.", "site": "Si 2b, beside 4 C (hexagonal)", "point_group": "3m", "keeps_the_site's_symmetry": true, "dopant's_move_ang": 0.01, "bonds_ang": ["C 1.974", "C 1.975", "C 1.975", "C 1.975"], "the_replaced_atom's_bonds_ang": ["C 1.886", "C 1.886", "C 1.886", "C 1.895"], "atoms_near_the_dopant_ang": ["Al 0.000 0.000 0.000", "C 0.000 0.000 1.974", "C 1.610 0.930 -0.666", "C -1.610 0.930 -0.666", "C 0.000 -1.859 -0.666", "Si 3.076 0.011 -0.011", "Si -1.547 2.659 -0.011", "Si 1.529 -2.670 -0.011", "Si 1.547 2.659 -0.011", "Si -3.077 0.011 -0.011", "Si -1.529 -2.670 -0.011", "Si 1.529 0.883 2.524", "Si -1.529 0.883 2.524", "Si 0.000 -1.765 2.524", "Si 1.549 0.894 -2.517", "Si -1.548 0.894 -2.517", "Si 0.000 -1.788 -2.517", "C 0.000 3.554 -0.636", "C -1.540 2.664 1.888", "C 3.077 -1.777 -0.636", "C 1.537 -2.665 1.888", "C 3.077 0.001 1.888", "C 1.540 2.664 1.888", "C -3.078 -1.777 -0.636", "C -3.077 0.001 1.888", "C -1.537 -2.665 1.888", "C 1.539 -0.889 -3.147", "C 0.000 1.777 -3.147", "C -1.539 -0.889 -3.147"], "other_forms": [{"energy_over_it_eV": 0.0, "site": "Si 2a, beside 4 C (quasi-cubic)", "point_group": "3m", "keeps_the_site's_symmetry": true, "dopant's_move_ang": 0.0, "bonds_ang": ["C 1.975", "C 1.975", "C 1.975", "C 1.975"]}], "notes": ["Another site or form lies close, and the other methods might prefer it."]}, "lattice_strain": {"method": "r²SCAN in VASP 6.6.1 (our patched build): the doped cell's stress, less the undoped cell's and corrected for the plane waves' cutoff and the forces left on its atoms, over the host's stiffness. This is the strain that would free the cell, to first order, averaged over the dopant's orientations. It includes the free carriers' own effect. The bands below are at the undoped lattice, and the gap's further change is the undoped host's under this strain, in r²SCAN.", "known_error": "Against measured lattices, for 17 dopants in Si, Ge, diamond, GaAs, GaSb and two oxides, the median error in the strain over the dopants' density was 0.25 Å³, or 9%, with every sign right, which passed our check. In those oxides, Nb's in SrTiO₃ was 1% too large, and Sn's in In₂O₃ 37% too small. It has no layered host.", "mean_linear_strain_percent": 0.088, "by_axis_percent": {"across c": 0.07, "along c": 0.126}, "linear_strain_over_the_dopants'_density_ang3": 1.17, "gap's_further_change_eV": -0.005}, "bands": {"method": "Each method is a self-consistent run in VASP 6.6.1 (our patched build) on the structure above, with a Gaussian smearing of 0.08 eV and no spin–orbit coupling. Our own script unfolds its orbitals by projecting them on the host's Bloch states. A doped cell's band edge is where most of the weight of the host's edge state has gone, so the dopant's own states may lie in the gap beyond it. Where the dopant splits degenerate states, an edge or valley is the mean of those that fold onto one k-point of the cell. Changes are from the same cell with no dopant, and an edge's own shift is against the mean potential at the cores of the host's atoms beyond the dopant's neighbours. A share on an atom is that of the weight within all the atoms' spheres. Carriers count as free where over half of their orbital (or 35%, if that gives a whole number of them) lies on the host's few states nearest the edge, or nearly all on its nearest dozen, and the edge itself holds some. Two filled orbitals that share one such state evenly count as one. The plane waves reach 430 eV, with the PAW files Al_GW, C_GW and Si_GW. The undoped host's Fermi surface for that many carriers comes from fine k-meshes of its primitive cell, in the same method, at 0 K, and gives the rigid bands' values. The unfolded band's shift and slope at 2 pairs of k-points then give the values with the dopant, and those with the same carriers in a uniform background in its place. Those points lie away from the array's Bragg planes, on HSE06's surface for the nearest of 0.5, 1, 2 or 3 carriers in the cell. An ordered array also slows an orbital just by mixing in the host's states that it folds nearby, as a random alloy wouldn't. So the slope is divided by that which the same mixture of up to 14 of the nearest would have in the rigid bands. The Fermi level and the edges keep the array's repulsion between those states, except among nearly level ones, whose mean is taken. The optical mass is ne²/ε₀ωp², with ωp unscreened, so a measured plasma edge lies lower by about √ε∞. It has no enhancement by phonons. None of these functionals has the carriers' dynamical screening, which narrows a real doped crystal's gap, and only the hybrid has part of their exchange. The array folds host states near the valence edge onto each other, and the dopant's self-consistent potential mixes them. The scattering potential is the root-mean-square matrix element between those that first become nearly level, about 0.14 eV from the edge and 0.59 Å⁻¹ apart, times the cell's volume. Where a second band is nearly level at the same wavevector, the mean includes the element with it too, which may be zero by symmetry. In the Born approximation the rate of scattering between them goes as its square. It isn't a mobility, and says nothing of scattering between other states. It's left out where the dopant mixes them strongly with further levels.", "known_error": "The masses missed our check against measured plasma energies: for 10 pairs of host and dopant, HSE06's median error was 32%, and the meta-GGAs' 19 to 34%. In HSE06, Mo in In₂O₃ got no mass, and counts as a miss. P in Ge was within 1%, Sn in In₂O₃ about 10% too light, C in GaAs 45% too heavy, and Nb in SrTiO₃ 65% too light. Two labs' masses for Al in ZnO themselves differ by a factor of 1.8. The rise of the absorption edge, or of the Fermi level over the valence edge, missed our check: for 10 donors in oxides and GaN, HSE06's was always above the measured one, by a median of 0.24 eV, or 82%, and the meta-GGAs' by 0.23 to 0.29 eV. It had the right order in 39 of the 41 pairs of one lab's samples that differ by over 0.05 eV. The gap's narrowing by carriers missed our check: for Si in β-Ga₂O₃ and Zn in GaAs, HSE06 gave only about 12% of that inferred from measurements, and the meta-GGAs about 5%. In our tests on F in ZnO and Al in Si, a cutoff of 620 eV with finer grids moved the meta-GGAs' change of gap, Fermi level and mass by at most 1%. For Al in 54 atoms of Si, a finer k-mesh moved HSE06's by 3%, 1% and under 1%. The array's shape matters. For 147 dopants in two shapes of cell, scaled to one concentration, r²SCAN's change of gap differed by a median of 0.012 eV (28% of it), and for one in ten by over 0.04 eV, or more than its own size. Between two shapes of cell, for 120 donors and acceptors in r²SCAN, the dopant's effect on the Fermi level differed by a median of 0.006 eV (2% of its depth), and for one in ten by over 0.04 eV (9%). Its effect on the mass differed by under 4% of the mass for nine in ten.", "HSE06, a screened hybrid": {"k_mesh": "2×2×2, shifted off Γ", "spin": "It was run without spin.", "outcome": "Each dopant gives 1 free hole to the host's valence band, or 7.6×10²⁰ cm⁻³.", "undoped_gap_eV": 3.136, "gap_change_eV": -0.068, "conduction_edge": {"shift_eV": 0.041, "weight_kept_percent": 100, "on_the_dopant_percent": 0.5}, "valence_edge": {"shift_eV": 0.11, "weight_kept_percent": 91, "on_the_dopant_percent": 1.6, "split_between": [{"shift_eV": -0.359, "weight_percent": 8}, {"shift_eV": 0.11, "weight_percent": 91}]}, "free_holes": {"with_the_dopant": {"fermi_level_below_the_valence_edge_eV": 0.131, "fermi_level_below_the_conduction_edge_eV": 3.198, "optical_mass_in_electron_masses": 1.08, "unscreened_plasma_energy_eV": 0.983}, "undoped_in_a_uniform_background": {"gap_change_eV": -0.021, "fermi_level_below_the_valence_edge_eV": 0.149, "optical_mass_in_electron_masses": 1.02, "unscreened_plasma_energy_eV": 1.01}, "undoped_with_rigid_bands": {"fermi_level_below_the_valence_edge_eV": 0.139, "optical_mass_in_electron_masses": 1.05, "optical_mass_by_axis": {"across c": 1.08, "along c": 1.01}, "unscreened_plasma_energy_eV": 0.995, "states_at_the_fermi_level_per_eV_cm3": 8.2e+21}}, "band_at_the_fermi_surface": {"slope_over_the_undoped_band's": 0.98, "at_each_pair_of_k_points": [0.98, 0.97], "with_only_the_seven_nearest_put_down_to_the_array": 0.96, "with_the_array's_own_slowing": 0.88, "weight_kept_percent": 83, "on_the_dopant_percent": 2.1, "mostly_in_its_shell": "p", "on_the_replaced_atom_when_undoped_percent": 0.4}, "scattering_potential_for_holes_eV_ang3": 92.0}, "r²SCAN, a meta-GGA": {"k_mesh": "4×4×4, shifted off Γ", "spin": "It was run without spin.", "outcome": "Each dopant gives 1 free hole to the host's valence band, or 7.6×10²⁰ cm⁻³.", "undoped_gap_eV": 2.605, "gap_change_eV": -0.024, "conduction_edge": {"shift_eV": 0.042, "weight_kept_percent": 100, "on_the_dopant_percent": 0.5}, "valence_edge": {"shift_eV": 0.066, "weight_kept_percent": 92, "on_the_dopant_percent": 1.5, "split_between": [{"shift_eV": -0.351, "weight_percent": 8}, {"shift_eV": 0.066, "weight_percent": 92}]}, "free_holes": {"with_the_dopant": {"fermi_level_below_the_valence_edge_eV": 0.119, "fermi_level_below_the_conduction_edge_eV": 2.7, "optical_mass_in_electron_masses": 1.17, "unscreened_plasma_energy_eV": 0.944}, "undoped_in_a_uniform_background": {"gap_change_eV": 0.019, "fermi_level_below_the_valence_edge_eV": 0.134, "optical_mass_in_electron_masses": 1.1, "unscreened_plasma_energy_eV": 0.973}, "undoped_with_rigid_bands": {"fermi_level_below_the_valence_edge_eV": 0.135, "optical_mass_in_electron_masses": 1.1, "optical_mass_by_axis": {"across c": 1.12, "along c": 1.07}, "unscreened_plasma_energy_eV": 0.974, "states_at_the_fermi_level_per_eV_cm3": 8.5e+21}, "rigid_bands'_change_with_spin_orbit_coupling": {"fermi_level's_depth_eV": 0.004, "optical_mass_percent": 0}}, "band_at_the_fermi_surface": {"slope_over_the_undoped_band's": 0.94, "at_each_pair_of_k_points": [0.94, 0.94], "with_only_the_seven_nearest_put_down_to_the_array": 0.93, "with_the_array's_own_slowing": 0.85, "weight_kept_percent": 83, "on_the_dopant_percent": 2.0, "mostly_in_its_shell": "p", "on_the_replaced_atom_when_undoped_percent": 0.4}, "scattering_potential_for_holes_eV_ang3": 77.0}, "TASK, a meta-GGA made for band gaps": {"k_mesh": "4×4×4, shifted off Γ", "spin": "It was run without spin.", "outcome": "Each dopant gives 1 free hole to the host's valence band, or 7.6×10²⁰ cm⁻³.", "undoped_gap_eV": 2.955, "gap_change_eV": -0.023, "conduction_edge": {"shift_eV": 0.042, "weight_kept_percent": 99, "on_the_dopant_percent": 0.5}, "valence_edge": {"shift_eV": 0.065, "weight_kept_percent": 92, "on_the_dopant_percent": 1.4}, "free_holes": {"with_the_dopant": {"fermi_level_below_the_valence_edge_eV": 0.124, "fermi_level_below_the_conduction_edge_eV": 3.056, "optical_mass_in_electron_masses": 1.11, "unscreened_plasma_energy_eV": 0.971}, "undoped_in_a_uniform_background": {"gap_change_eV": 0.02, "fermi_level_below_the_valence_edge_eV": 0.138, "optical_mass_in_electron_masses": 1.04, "unscreened_plasma_energy_eV": 0.999}, "undoped_with_rigid_bands": {"fermi_level_below_the_valence_edge_eV": 0.138, "optical_mass_in_electron_masses": 1.04, "optical_mass_by_axis": {"across c": 1.07, "along c": 0.988}, "unscreened_plasma_energy_eV": 1.0, "states_at_the_fermi_level_per_eV_cm3": 8.1e+21}}, "band_at_the_fermi_surface": {"slope_over_the_undoped_band's": 0.94, "at_each_pair_of_k_points": [0.95, 0.94], "with_only_the_seven_nearest_put_down_to_the_array": 0.93, "with_the_array's_own_slowing": 0.86, "weight_kept_percent": 85, "on_the_dopant_percent": 1.9, "mostly_in_its_shell": "p", "on_the_replaced_atom_when_undoped_percent": 0.4}, "scattering_potential_for_holes_eV_ang3": 77.0}, "LAK, a meta-GGA made for gaps and bonding": {"k_mesh": "4×4×4, shifted off Γ", "spin": "It was run without spin.", "outcome": "Each dopant gives 1 free hole to the host's valence band, or 7.6×10²⁰ cm⁻³.", "undoped_gap_eV": 3.008, "gap_change_eV": -0.029, "conduction_edge": {"shift_eV": 0.04, "weight_kept_percent": 99, "on_the_dopant_percent": 0.5}, "valence_edge": {"shift_eV": 0.07, "weight_kept_percent": 91, "on_the_dopant_percent": 1.6, "split_between": [{"shift_eV": -0.356, "weight_percent": 8}, {"shift_eV": 0.07, "weight_percent": 91}]}, "free_holes": {"with_the_dopant": {"fermi_level_below_the_valence_edge_eV": 0.121, "fermi_level_below_the_conduction_edge_eV": 3.1, "optical_mass_in_electron_masses": 1.16, "unscreened_plasma_energy_eV": 0.947}, "undoped_in_a_uniform_background": {"gap_change_eV": 0.02, "fermi_level_below_the_valence_edge_eV": 0.137, "optical_mass_in_electron_masses": 1.09, "unscreened_plasma_energy_eV": 0.979}, "undoped_with_rigid_bands": {"fermi_level_below_the_valence_edge_eV": 0.137, "optical_mass_in_electron_masses": 1.09, "optical_mass_by_axis": {"across c": 1.11, "along c": 1.04}, "unscreened_plasma_energy_eV": 0.98, "states_at_the_fermi_level_per_eV_cm3": 8.4e+21}}, "band_at_the_fermi_surface": {"slope_over_the_undoped_band's": 0.93, "at_each_pair_of_k_points": [0.94, 0.93], "with_only_the_seven_nearest_put_down_to_the_array": 0.92, "with_the_array's_own_slowing": 0.84, "weight_kept_percent": 83, "on_the_dopant_percent": 2.2, "mostly_in_its_shell": "p", "on_the_replaced_atom_when_undoped_percent": 0.4}, "scattering_potential_for_holes_eV_ang3": 81.0}, "agreement": "The methods agree on the number of free carriers. At the undoped lattice the gap narrows in HSE06, r²SCAN, TASK and LAK. Against the rigid bands', the optical mass changes by no more than 8% in HSE06, r²SCAN, TASK and LAK."}, "run_times": ["PBEsol relaxation of a doped cell in VASP, 12 runs (72 atoms): 121 to 428 s each on 8 vCPUs (AMD EPYC, Intel Xeon).", "r²SCAN relaxation of a doped cell in VASP, 5 runs (72 to 128 atoms): 472 to 1,664 s each on 32 vCPUs (AMD EPYC).", "r²SCAN bands of the doped cell in VASP (128 atoms): 1,352 s on 32 vCPUs (AMD EPYC).", "r²SCAN stress of the doped cell in VASP (128 atoms): 1,039 s on 32 vCPUs (AMD EPYC).", "r²SCAN stress of the undoped cell in VASP (128 atoms): 677 s on 32 vCPUs (AMD EPYC).", "r²SCAN bands of the undoped cell in VASP (128 atoms): 928 s on 32 vCPUs (AMD EPYC).", "r²SCAN bands of the undoped cell with carriers in a uniform background in VASP (128 atoms): 937 s on 32 vCPUs (AMD EPYC).", "TASK bands of the doped cell in VASP (128 atoms): 967 s on 32 vCPUs (AMD EPYC).", "TASK bands of the undoped cell in VASP (128 atoms): 501 s on 32 vCPUs (Intel Xeon).", "TASK bands of the undoped cell with carriers in a uniform background in VASP (128 atoms): 622 s on 32 vCPUs (Intel Xeon).", "LAK bands of the doped cell in VASP (128 atoms): 1,071 s on 32 vCPUs (AMD EPYC).", "LAK bands of the undoped cell in VASP (128 atoms): 839 s on 32 vCPUs (AMD EPYC).", "LAK bands of the undoped cell with carriers in a uniform background in VASP (128 atoms): 859 s on 32 vCPUs (AMD EPYC).", "HSE06 bands of the doped cell in VASP (128 atoms): 5,005 s on 32 vCPUs (Intel Xeon).", "HSE06 bands of the undoped cell in VASP (128 atoms): 6,507 s on 32 vCPUs (AMD EPYC).", "HSE06 bands of the undoped cell with carriers in a uniform background in VASP (128 atoms): 4,627 s on 32 vCPUs (AMD EPYC)."]}